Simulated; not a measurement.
{"formula": "PuSb4O12", "space_group": "Im-3", "property": "magnetic ground state among collinear orders", "method": {"name": "r²SCAN+U (U = 1 eV on Pu)", "program": "dft", "known_error": "Our tests don't give its error for the magnetic order of a compound of Np or Pu, and it can choose the wrong order, or give one to a crystal that really has none."}, "notes": ["The moments are spins alone, and a site's is that within a sphere whose radius is about 0.4 of its atom's shortest bond.", "The values with spin–orbit coupling rest on a further run, with no atom moved and the spins started along c. All the others leave it out. A small change in an actinide's spin doesn't show that the coupling matters little.", "The moments on plutonium are the spins alone, without the orbital moment, which opposes the spin and is usually as large or larger. The real moments on plutonium, and their order, may be quite different, or they may vanish."], "caution": "Some of these results are doubtful; see the notes after them.", "structure": {"cell": {"a": 7.607}, "sites": [["Pu", "2a", 0, 0, 0], ["Sb", "8c", 0.25, 0.25, 0.25], ["O", "24g", 0, 0.1866, 0.2734]], "relaxed_in": "r²SCAN+U (U = 1 eV on Pu)", "starting_structure": "a calculated one from the Alexandria database"}, "values": {"magnetic_order": "ferromagnetic", "kind_of_order_is_decided_in_this_method": false, "net_moment_μB_per_formula_unit": 4.0, "magnetisation_T": 0.21, "site_moments_μB": {"Pu": 3.83}, "with_spin_orbit": {"sizes_of_spin_moments_μB": {"Pu": 3.68}, "net_spin_moment_μB_per_formula_unit": 3.87}, "without_it_on_the_same_k_points": {"sizes_of_spin_moments_μB": {"Pu": 3.83}, "net_spin_moment_μB_per_formula_unit": 4.0}, "list_of_orders": [{"order": "parallel spins", "energy_meV_per_magnetic_atom": 0}, {"order": "spins opposed in half of the Pu–Pu pairs at 6.59 Å", "energy_meV_per_magnetic_atom": 0.2}, {"order": "spins opposed in all of the Pu–Pu pairs at 6.59 Å", "energy_meV_per_magnetic_atom": 0.2}]}, "ground_state": {"method": "r²SCAN+U", "program": "dft", "energy_above_hull_meV_per_atom": 2}, "notes_on_the_results": {"notes": ["By their coarse meshes of k-points, the list's energies can be several meV off.", "The lowest orders that were compared lie within 1 meV per magnetic atom of each other, so in this method the crystal would order only below about 10 K, if at all, unless other pairs of spins couple more strongly.", "The magnetic order is undecided, since the lowest states are too close to rank with confidence. One of them has opposed spins and no net moment, and the values are for another.", "This is the lowest state found from three collinear starts. The list's distances and energies, per Pu, are from rougher runs with fewer k-points, on the structure relaxed from parallel spins. With the full k-points, and relaxed only where that promised a gain, the best other state lies 0.2 meV per Pu higher.", "The electrons with a U may settle in several states, and this is the lowest that a search found in this cell."]}}